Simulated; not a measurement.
{"formula": "K2HoYSe4", "space_group": "P2/m", "property": "refractive index and optical absorption", "method": {"name": "r²SCAN+rVV10 by independent particles, moved to HSE06's gap, without excitons, local fields, phonons or spin–orbit coupling", "program": "our DFT code", "known_error": "We have no test with 4f electrons held in the core, and in our tests on 54 other crystals with direct gaps over 1.2 eV, it missed the refractive index measured below the gap by 3% on average."}, "notes": ["The 4f electrons of Ho are held in the core, so every transition from or to them is missing, and the real crystal can absorb light below these onsets.", "The onsets share the error of HSE06's gap. In our tests on six semiconductors with 4f electrons in the core, HSE06's gap was narrower than the measured one, mostly an edge of absorption, by 0.35 eV on average and by up to 0.6.", "The remaining notes are on the crystal's structure and ground state.", "Ho is calculated as trivalent, with its 4f electrons held in the core, so their moment and levels are left out. Its PAW file is pslibrary's, regenerated with an added f projector that was set by agreement with VASP.", "The gap in r²SCAN+rVV10 is usually too narrow, but the 4f levels that are left out, above all Pr's and Tb's, can really lie inside a wide gap, and make the real one narrower still."], "structure": {"cell": {"a": 7.21, "b": 4.161, "c": 7.926, "beta": 107.66}, "sites": [["K", "1a", 0, 0, 0], ["K", "1e", 0.5, 0.5, 0], ["Ho", "1f", 0, 0.5, 0.5], ["Y", "1g", 0.5, 0, 0.5], ["Se", "2m", 0.2342, 0, 0.707], ["Se", "2n", 0.2624, 0.5, 0.2923]], "relaxed_in": "r²SCAN+rVV10", "starting_structure": "a calculated one from the Alexandria database"}, "values": {"refractive_index_at_long_wavelengths": 2.27, "electronic_permittivity": 5.16, "refractive_index_at_589_nm": 2.41, "refractive_index_at_589_nm_by_polarisation": {"perpendicular to the ab plane": 2.3, "along b": 2.47, "along a": 2.47}, "birefringence_at_long_wavelengths": 0.118, "birefringence_at_589_nm": 0.162, "abbe_number": null, "onset_of_direct_absorption_at_1_per_μm_eV": 3.56, "onset_above_band_gap_eV": 0.82, "onset_of_direct_absorption_at_10_per_μm_eV": 3.64, "direct_absorption_at_589_nm_per_μm": 0, "efficiency_of_an_ideal_solar_cell_0.5_μm_thick_by_direct_absorption_percent": 0.8}, "ground_state": {"method": "r²SCAN+rVV10", "program": "our DFT code", "energy_above_hull_meV_per_atom": 0, "magnetic_order_without_4f_moments": "none"}, "notes_on_the_results": {"notes": ["Every transition is moved up by 0.48 eV, which makes the least direct gap 2.74 eV, as in HSE06. That is also its band gap.", "The transition across r²SCAN+rVV10's least direct gap, at Γ, is forbidden or nearly so: its Kane energy 2|p|²/m is under 0.01 eV. The first transition at that point whose mean Kane energy is 1 eV or more lies 0.83 eV higher.", "Direct absorption that is under 1 per μm, but can still matter in a thick piece, begins at the least direct gap of 2.74 eV.", "The polarisations' onsets lie close together: their spread, from where one reaches 1 per μm to where all do, is 0.06 eV.", "Up to 10 eV, the mean ε₂, smoothed by 0.1 eV, has peaks of 9.4 at 4.1 eV, 8.0 at 6.5 eV and 8.0 at 7.6 eV.", "The mean index rises by 0.1228 from 656 to 486 nm, for an Abbe number of 11.5, which doesn't count, since the crystal absorbs at or near those wavelengths.", "Sunlight (AM1.5G) offers 3.7 mA/cm² above the band gap of 2.74 eV, of which a film 500 nm thick on a mirror, with no reflection at its front, absorbs 0.4. With only the radiative loss of a perfect absorber with that gap, a film's efficiency would be 0.8%."]}, "run_times": {"this_property": ["Our DFT code, HSE06 single point with band energies (8 atoms, 48 k-points, bands at 3 k-points): 1.8 min on 16 vCPUs (Intel Xeon).", "Our DFT code, r²SCAN+rVV10 single point with independent-particle optics (8 atoms, 80 k-points, 103 bands, k·p interpolation between the k-points): 83 s on 4 vCPUs (Intel Xeon).", "Our DFT code, r²SCAN+rVV10 single point with independent-particle optics (8 atoms, 80 k-points, 1 k-point for the optics, 26 empty bands): 38 s on 4 vCPUs (Intel Xeon).", "Together these used 37 vCPU-minutes."]}}